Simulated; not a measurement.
{"formula": "HfZr2Pd5", "space_group": "Pbam", "property": "orbital make-up of the electronic states", "method": {"name": "r²SCAN, with Löwdin's projections of the states", "program": "our DFT code", "known_error": "In our tests on 61 crystals, our DFT code and VASP agreed within 0.05 eV on a centre and 1 point on a share nine times in ten, but another choice of orbitals often changes a share by 10 to 60% of itself, and typically moves a centre by 0.1 eV, or by 0.3 for an early metal's d and 0.7 for a metal's p."}, "notes": ["Our DFT code projects the states on free atoms' orbitals, made orthogonal by Löwdin's method, and our own script averages over energy, so counts and shares are approximate.", "A shell's centre is the mean energy of the middle 80% of its filled states, over all its element's atoms, and its marks are the means around their 10% and 90% points. Its count includes its share of the bonds, so a formally empty shell has one too.", "Energies are from the Fermi level, and states are counted down to −12 eV, or −17 for Hf 5d and Zr 4d. A shell may have gaps between its marks, so its centre is a mean and needn't be a level. Weight in a distant band can pull a mark far out, and the centre too.", "Densities of states are of both spins, and are converged to about 5%, except beside narrow peaks and in dips. Those at the Fermi level are averaged over about 0.1 eV, so beside a steep edge they take in its tail.", "The rest of the states lies in shells that aren't named, such as most elements' outer s, or in no orbital, as between the atoms. Most metals' empty p shells aren't projected on, so their neighbours' counts and shares take in part of that weight.", "These states are calculated without spin–orbit coupling, which would split Hf 5d."], "values": {"filled_shells": {"Hf 5d": {"electrons_per_atom": 2.8, "centre_eV": -2.91, "lower_mark_eV": -5.3, "upper_mark_eV": -0.4}, "Zr 4d": {"electrons_per_atom": 2.9, "centre_eV": -2.82, "lower_mark_eV": -5.2, "upper_mark_eV": -0.3}, "Pd 4d": {"electrons_per_atom": 9.2, "centre_eV": -3.77, "lower_mark_eV": -5.2, "upper_mark_eV": -2.2}}, "states_at_the_fermi_level_per_eV_per_atom": 0.62, "mean_states_per_eV_per_atom_in_ranges_from_the_fermi_level": {"−1.5 to 0 eV": 0.51, "−0.3 to 0 eV": 0.54, "0 to 0.3 eV": 0.64, "0 to 1.5 eV": 0.81}, "shares_at_the_fermi_level_percent": {"Zr 4d": 42, "Pd 4d": 20, "Hf 5d": 14, "the rest": 24}, "states_at_the_fermi_level_per_eV_per_atom_of_its_element": {"Hf 5d": 0.69, "Zr 4d": 1.04, "Pd 4d": 0.2}}, "structure": {"cell": {"a": 5.66, "b": 10.44, "c": 4.725}, "sites": [["Hf", "2a", 0, 0, 0], ["Zr", "4h", 0.1532, 0.35, 0.5], ["Pd", "2c", 0, 0.5, 0], ["Pd", "4g", 0.1965, 0.7432, 0], ["Pd", "4h", 0.1748, 0.0923, 0.5]], "relaxed_in": "r²SCAN", "starting_structure": "a calculated one from the Alexandria database"}, "ground_state": {"method": "r²SCAN", "program": "our DFT code", "energy_above_hull_meV_per_atom": 76, "magnetic_order": "none"}, "notes_on_the_results": {"notes": ["Within 1.5 eV of the Fermi level the density of states, per eV and atom and averaged over about 0.1 eV, is highest (1.01) at +0.60 eV. Within 1.5 eV of the Fermi level it is lowest (0.41) at −1.35 eV."]}, "run_times": {"this_property": ["Our DFT code, r²SCAN single point with density of states (16 atoms, 224 k-points, 1,176-point k-mesh for the density of states): 98 s on 16 vCPUs (Intel Xeon)."]}}